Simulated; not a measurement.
{"formula": "Ir2InSi2", "space_group": "I4/mmm", "property": "orbital make-up of the electronic states", "method": {"name": "r²SCAN, with Löwdin's projections of the states", "program": "our DFT code", "known_error": "In our tests on 61 crystals, our DFT code and VASP agreed within 0.05 eV on a centre and 1 point on a share nine times in ten, but another choice of orbitals often changes a share by 10 to 60% of itself, and typically moves a centre by 0.1 eV, or by 0.3 for an early metal's d and 0.7 for a metal's p."}, "notes": ["Our DFT code projects the states on free atoms' orbitals, made orthogonal by Löwdin's method, and our own script averages over energy, so counts and shares are approximate.", "A shell's centre is the mean energy of the middle 80% of its filled states, over all its element's atoms, and its marks are the means around their 10% and 90% points. Its count includes its share of the bonds, so a formally empty shell has one too.", "Energies are from the Fermi level, and states are counted down to −12 eV, or −17 for In 5s, In 5p and Si 3p. A shell may have gaps between its marks, so its centre is a mean and needn't be a level. Weight in a distant band can pull a mark far out, and the centre too.", "Densities of states are of both spins, and are converged to about 5%, except beside narrow peaks and in dips. Those at the Fermi level are averaged over about 0.1 eV, so beside a steep edge they take in its tail.", "The rest of the states lies in shells that aren't named, such as most elements' outer s, or in no orbital, as between the atoms. Most metals' empty p shells aren't projected on, so their neighbours' counts and shares take in part of that weight.", "These states are calculated without spin–orbit coupling, which would split In 5p and Ir 5d."], "values": {"filled_shells": {"Ir 5d": {"electrons_per_atom": 8.1, "centre_eV": -3.94, "lower_mark_eV": -6.6, "upper_mark_eV": -2.0}, "In 5s": {"electrons_per_atom": 1.2, "centre_eV": -6.14, "lower_mark_eV": -8.6, "upper_mark_eV": -2.1}, "In 5p": {"electrons_per_atom": 2.1, "centre_eV": -3.82, "lower_mark_eV": -8.7, "upper_mark_eV": -0.7}, "Si 3p": {"electrons_per_atom": 2.6, "centre_eV": -5.8, "lower_mark_eV": -10.3, "upper_mark_eV": -2.0}}, "states_at_the_fermi_level_per_eV_per_atom": 0.29, "mean_states_per_eV_per_atom_in_ranges_from_the_fermi_level": {"−1.5 to 0 eV": 0.28, "−0.3 to 0 eV": 0.33, "0 to 0.3 eV": 0.27, "0 to 1.5 eV": 0.37}, "shares_at_the_fermi_level_percent": {"Ir 5d": 38, "In 5p": 17, "Si 3p": 17, "In 5s": 6, "the rest": 22}, "states_at_the_fermi_level_per_eV_per_atom_of_its_element": {"Ir 5d": 0.28, "In 5s": 0.082, "In 5p": 0.26, "Si 3p": 0.13}}, "structure": {"cell": {"a": 3.685, "c": 11.765}, "sites": [["Ir", "4e", 0, 0, 0.3775], ["In", "2a", 0, 0, 0], ["Si", "4d", 0, 0.5, 0.25]], "relaxed_in": "r²SCAN", "starting_structure": "a calculated one from the Alexandria database"}, "ground_state": {"method": "r²SCAN", "program": "our DFT code", "energy_above_hull_meV_per_atom": 40, "magnetic_order": "none"}, "notes_on_the_results": {"notes": ["Within 1.5 eV of the Fermi level the density of states, per eV and atom and averaged over about 0.1 eV, is highest (0.53) at +1.25 eV. Within 1.5 eV of the Fermi level it is lowest (0.22) at the lower end of that range."]}, "run_times": {"this_property": ["Our DFT code, r²SCAN single point with density of states (5 atoms, 10×10×10 k-mesh, 19×19×19 k-mesh for the density of states): 11 s on 16 vCPUs (AMD EPYC)."]}}